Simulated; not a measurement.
{"formula": "CaCTeO5", "space_group": "Pbca", "property": "vacancy", "of": {"defect": "O vacancy", "site": ["O", "8c", 0.1572, 0.5031, 0.4194], "charge": 0}, "method": {"name": "r²SCAN supercell, relaxed in a fixed cell", "program": "dft", "known_error": "In 25 pure metals the vacancy's energy was 0.3 eV from the measured one on average and up to 1.1 eV off, and O's in twelve oxides 0.8 eV and up to 1.9; no alloy or metallic compound was checked, and of magnetic compounds only two oxides, whose O vacancies were 0.3 and 0.9 eV too high."}, "notes": ["It is in a supercell of 128 atoms that repeats every 12.7 Å.", "In the compound the chemical potential of O is at most its element's, and wherever it is lower, the vacancy costs less by as much.", "Only the neutral defect was calculated, though in a crystal with a gap a charged one may cost less.", "An element's sites are numbered in the order in which the structure lists them.", "The values leave out spin–orbit coupling.", "The remaining notes are on the crystal's structure and ground state.", "The gap in r²SCAN is typically 20 to 30% too narrow, by our tests."], "values": {"formation_energy_with_its_atom_put_in_its_element_eV": 3.06, "the_same_with_no_atom_moved_eV": 3.43, "element_as": "O₂ molecules", "change_of_net_moment_muB": 0.0}, "structure": {"cell": {"a": 6.94, "b": 11.176, "c": 10.588}, "sites": [["Ca", "8c", 0.0189, 0.1721, 0.01], ["C", "8c", 0.2353, 0.2385, 0.2439], ["Te", "8c", 0.0922, 0.5154, 0.8665], ["O", "8c", 0.0213, 0.6086, 0.0263], ["O", "8c", 0.1426, 0.1391, 0.2252], ["O", "8c", 0.1572, 0.5031, 0.4194], ["O", "8c", 0.2199, 0.7301, 0.8574], ["O", "8c", 0.2272, 0.6961, 0.6492]], "relaxed_in": "r²SCAN", "starting_structure": "a measured one from the Crystallography Open Database"}, "ground_state": {"method": "r²SCAN", "program": "dft", "energy_above_hull_meV_per_atom": 0, "magnetic_order": "none"}, "notes_on_the_results": {"notes": ["Of the sites that DFT relaxed, the cheapest is O3.", "Relaxing moves the nearest atom, Te, by 0.15 Å inwards.", "The crystal's gap in r²SCAN is 4.48 eV, and the vacancy leaves 2.0 electrons in it, about 1.4 eV above the valence band.", "A learned potential (PET-OMat) gave DFT its first guesses, and found no other low minimum by pushing the atoms around this vacancy. Also relaxed: O1, 0.13 eV higher (its largest move is Te's 0.25 Å and its highest filled level lies about 1.0 eV above the valence band); O2, 0.83 eV higher (its largest move is O's 1.01 Å, its shortest new contact is C–Te at 2.31 Å and its highest filled level lies about 0.7 eV above the valence band). Further sites were relaxed only with that potential, which puts O5 and O4 higher, though it can misrank them."]}, "run_times": {"this_property": ["The learned potential PET-OMat, relaxations of a supercell with a vacancy (127 atoms, 5 defect positions): 3.6 min on 16 vCPUs (AMD EPYC).", "r²SCAN relaxation in a fixed cell, 5 runs (4 k-points): from 44 s (128 atoms, 6 steps) to 79 s (127 atoms, 15 steps) on 16 vCPUs (AMD EPYC), summing to 4.9 min.", "r²SCAN single point, 14 runs: from 21 s (64 atoms, 32 k-points) to 1.8 min (127 atoms, 16 k-points) on 16 vCPUs (AMD EPYC), summing to 12 min.", "r²SCAN single point (64 atoms, 8 k-points): 22 s on 4 vCPUs (AMD EPYC).", "Together these used 5.5 vCPU-hours.", "Its runs, timed or not, include those on the perfect crystal, but not any shared ones behind its element's energy."]}}